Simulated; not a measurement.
{"molecule": "[AlBr3]2", "what": "The cross section and rate for the ionisation of aluminium tribromide dimer by electrons, with its polarisability, in the gas", "formula": "Al2Br6", "about": "Each species is calculated as one molecule in vacuum, in its lowest form found. Molecules are chosen to fill series, and some have never been made.", "series": ["The ions of the dimer of MBr3, in the gas", "The ions of the dimer of AlX3, in the gas"], "method": {"structure": "The lowest form found of the neutral, a singlet, from starts that the learned potential OrbMol-v2 proposed. It was relaxed in ωB97X-D3(BJ), in PySCF.", "cross_section": "The binary-encounter-Bethe (BEB) model of Kim and Rudd (Phys. Rev. A 50, 3954), a formula with no fitted constant, on the binding and kinetic energies of Hartree–Fock orbitals from PySCF 2.15.1. Those are in def2-TZVP. The level with the largest share (94%) of the orbital that ωB97X-D3(BJ)'s ion lacks is moved to ωB97M-V's vertical ionisation energy, as is any that lies above that, and the others keep Hartree–Fock's energies, which are often too deep. The rates depend strongly on those levels, so they're rougher than the peak. It's the total over all the ions that a collision gives, but leaves out excitation followed by autoionisation. Orbitals of like energies are listed together. Atoms beyond Ne have that basis uncontracted, and SBKJC core potentials, after Huo and Kim (Chem. Phys. Lett. 319, 576). Ionisation from those cores is left out.", "on_G₀W₀'s_levels": "The same sum, on ωB97X-D3(BJ)'s orbitals in that basis, with their binding energies from PySCF's G₀W₀ (density-fitted, by analytic continuation), and with no level moved. Each estimates a band of the photoelectron spectrum, without spin–orbit coupling, though beyond about 20 eV a real band often breaks up into satellites. Levels that DFT puts deeper than 40 eV only keep DFT's energies, and are marked so. A level's make-up is Löwdin's, in the free atoms' orbitals.", "dipole_and_polarisability": "ωB97M-V without its VV10 term, in PySCF, with all electrons in x2c-TZVPPall and diffuse functions. The polarisability is the electronic part alone, from the dipole in small static fields."}, "checks_against_measurements": ["On 13 measured peak cross sections of main-group molecules (etchants, CO2 and halides of Si, Ga, Ge and Sn), BEB on Hartree–Fock's levels is off by a mean of 1.54 Å² (20.6%), and it misses the limits that were set beforehand (20% in values, 50% in their differences, and 85% of those with the right sign). Its mean signed error is -9.8%, and its largest is 3.71 Å². Its differences between related molecules are 38% off, and 10 of the 11 that are clearly not zero have the right sign. On those 13, BEB on G₀W₀'s levels is off by 22.7%, and misses the limits too. On 7 more (alcohols, oxides of nitrogen and C2H2), which are too few to judge, the two are off by 12.5% and 20.6%, or 16.1% and 19.5% with a rough value for SiMe4.", "The rates, and the cross sections away from the peak, aren't checked.", "On 240 measured photoelectron bands up to 20 eV, of 50 small closed-shell molecules with no metal (matched in order), G₀W₀ is off by a mean of 0.24 eV (1.6%) and at most 1.0 eV, which passes the limit of 3% that was set beforehand. On 58 measured first bands of closed shells, many with heavy atoms, G₀W₀ is off by a mean of 0.15 eV (1.3%) and at most 0.5 eV, which passes the limit of 3% that was set beforehand. Radicals' aren't checked.", "On 16 measured polarisabilities (of hydrides, halides, three metallocenes and OsO4), ωB97M-V is off by a mean of 0.31 Å³ (3.6%), which passes the limit of 6% that was set beforehand, as do its trends. It had no case like this one, so this counts as unchecked."], "vertical_ionisation_energy_eV": {"ωB97M-V": 10.74, "PBE0-D3(BJ)": 10.0, "r²SCAN-D4": 9.63, "B2GP-PLYP-D3(BJ)": 10.7, "CCSD(T)": 10.82}, "Hartree–Fock_orbitals_[binding_eV,kinetic_eV,electrons]": [[11.5, 18.7, 6, "moved to the ionisation energy"], [11.8, 18.1, 6], [12.1, 17.1, 4], [12.6, 19.3, 2], [13.3, 18.0, 4], [13.6, 17.9, 4], [14.4, 15.8, 4], [15.0, 15.9, 2], [16.9, 13.8, 4], [28.3, 13.0, 8], [29.7, 13.5, 2], [30.4, 11.6, 2]], "BEB_cross_section_Å²": {"12 eV": 0.619, "15 eV": 4.45, "20 eV": 11.7, "30 eV": 20.3, "50 eV": 26.3, "70 eV": 26.7, "100 eV": 25.0, "200 eV": 18.7, "500 eV": 10.4, "1000 eV": 6.19}, "its_peak": {"eV": 62, "Å²": 26.8}, "BEB_rate_coefficient_for_Maxwellian_electrons_m³_per_s": {"kT = 2 eV": {"value": 6.1e-16, "with_the_methods'_highest_and_lowest_ionisation_energies": [5.9e-16, 9.1e-16]}, "kT = 3 eV": {"value": 5.7e-15, "with_the_methods'_highest_and_lowest_ionisation_energies": [5.6e-15, 7.3e-15]}, "kT = 5 eV": {"value": 4e-14, "with_the_methods'_highest_and_lowest_ionisation_energies": [3.9e-14, 4.6e-14]}, "kT = 10 eV": {"value": 2e-13, "with_the_methods'_highest_and_lowest_ionisation_energies": [2e-13, 2.2e-13]}}, "on_G₀W₀'s_levels": {"G₀W₀_levels_[binding_eV,kinetic_eV,electrons,make-up]": [[10.9, 18.9, 6, "99% Br 4p"], [11.2, 18.3, 6, "98% Br 4p"], [11.5, 17.2, 4, "94% Br 4p"], [11.9, 19.5, 2, "98% Br 4p"], [12.5, 18.1, 4, "94% Br 4p"], [12.8, 18.1, 4, "90% Br 4p"], [13.6, 15.7, 4, "81% Br 4p"], [14.1, 15.8, 2, "78% Br 4p"], [15.8, 13.7, 4, "68% Br 4p, 20% Al 3s"], [24.2, 13.2, 8, "85% Br 4s"], [25.4, 13.7, 2, "86% Br 4s"], [25.9, 11.8, 2, "77% Br 4s"]], "BEB_cross_section_Å²": {"12 eV": 0.866, "15 eV": 5.62, "20 eV": 13.5, "30 eV": 22.9, "50 eV": 29.0, "70 eV": 29.3, "100 eV": 27.2, "200 eV": 20.2, "500 eV": 11.2, "1000 eV": 6.62}, "its_peak": {"eV": 60, "Å²": 29.5}, "BEB_rate_coefficient_for_Maxwellian_electrons_m³_per_s": {"kT = 2 eV": 7.5e-16, "kT = 3 eV": 6.8e-15, "kT = 5 eV": 4.6e-14, "kT = 10 eV": 2.3e-13}, "agreement": "Its first level, at 10.91 eV, is 1% above ωB97M-V's vertical ionisation energy without its spin–orbit shift. Its peak is 10% above that on Hartree–Fock's levels, and its rate at kT = 3 eV is 20% above theirs."}, "in_ωB97M-V": {"dipole_moment_D": 0.53, "mean_polarisability_Å³": 25.1}, "atoms_in_ωB97X-D3(BJ)_Å": "Al 0.000 0.000 0.000; Br -1.758 1.364 0.120; Br 0.490 -0.874 2.186; Br 0.115 -1.654 -1.488; Al 2.690 0.024 1.817; Br 4.051 -1.614 1.162; Br 2.018 1.304 -0.105; Br 3.220 1.404 3.485", "run_times": ["ωB97X-D3(BJ) relaxations of a neutral species, with its vibrations, and its single points in four functionals and with spin–orbit coupling, and its ions at that structure, its Hartree–Fock orbitals and its dipole in small fields, in PySCF (8 atoms): 1,491 s on 16 vCPUs (AMD EPYC).", "ωB97X-D3(BJ) single points of a neutral and its cation, with the neutral's Hartree–Fock orbitals and G0W0 levels, in PySCF (8 atoms): 513 s on 16 vCPUs (AMD EPYC)."]}